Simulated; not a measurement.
{"reaction": "[GeF₄(H₂O)₂] + F⁻ ⇌ [GeF₅(H₂O)]⁻ + H₂O", "what": "Binding of F⁻, to give Ge(IV) with 5 × fluoride, at a net charge of −1", "ligand": {"name": "fluoride", "as_a_neutral_molecule": "HF", "SMILES_without_its_movable_protons,_and_with_its_donors_numbered": "[F-:1]"}, "about": "An equilibrium in water at 25 °C and infinite dilution, of the sort that decides what wet etches, cleans and polishes dissolve and keep in solution. A complex here has one central atom, and is given in its lowest form found, with whatever number of bound waters that has. Ions and ligands are crossed to fill series, so many of these species would really precipitate, polymerise or react further, or form too slowly to be seen, and none of that is considered.", "series": ["Binding of F⁻, to give M(IV) with 5 × fluoride, at a net charge of −1", "Binding of L, with a charge of −1, to give Ge(IV) with 5 × L, at a net charge of −1", "Binding of F⁻, to give Ge(IV) with n × fluoride, at a net charge of +4 − n"], "method": {"solvent": "There are two models of the water, both inside a continuum. The fuller one gives each solute 12 explicit outer waters, beyond any that are bound to its centre. The other has no outer waters. The continuum has no hydrogen bonds, and hydrates small or highly charged ions too weakly, so without outer waters a reaction that neutralises charge is often too favourable by many powers of ten.", "structures": "The learned potential OrbMol-v2, with a cheap continuum and corrections from DFT, searched the number of bound waters, the donors, the protons' places, the shape and the conformation. The lowest forms were then relaxed in B3LYP-D4 by PySCF, in C-PCM water with SMD's radii, with def2-SVP on H to F, def2-TZVP on heavier atoms (less the main groups' f functions), and diffuse functions on N, chalcogens and halogens. They were ranked by their free energy in ωB97M-V, the main method, less 8 kJ/mol for each bound water, which is our estimate of its gain from outer waters. The lowest was given outer waters, as were any close second and any likely form with one or two more bound waters, which may last only among outer ones. The lowest of those was then taken, by that method and the potential's vibrations, or by DFT's own where those were in doubt. It's used in every method. The model with no outer waters uses the form from which that cluster was begun, which needn't be its own lowest. Except under its clusters, a species is described below as it is with no outer waters.", "outer_waters": "The learned potential searched about 250 arrangements of the outer waters on that form, and B3LYP-D4 relaxed the whole of the likeliest cluster in which the solute keeps its protons and ligands. Its vibrations are from one-sided differences of DFT's forces, less the potential's estimate of their anharmonic error. A solute X has the chemical potential of X(H₂O)₁₂, less that of (H₂O)₁₂ at a twelfth of the liquid's concentration. One minimum so stands for the liquid's many arrangements. Bound waters may come off as it relaxes, which leaves more than 12 outer ones, and those further ones are subtracted at water's own chemical potential. The solute's conformation isn't searched again among the waters, so it may keep an inner hydrogen bond that they would really open. A free ligand, or an ion with only water's ligands, usually has the mean of two or three independent searches. Any CCSD(T) value with outer waters is ωB97M-V's, plus what CCSD(T) changes in the reaction without them, in which each proton is for this counted as H₃O⁺ less H₂O. There is none if a species has another form among the waters.", "free_energies": "All methods share the terms for nuclear motion: a rigid rotor with B3LYP-D4's unscaled harmonic vibrations, from differences of its forces, with Grimme's free-rotor entropy for modes under about 100 cm⁻¹. Small imaginary wavenumbers, which waters' nearly free turns often give, count as real. The terms include the spin's multiplicity and the symmetry number, which for a complex and its clusters is that of its donors on the nearest ideal polyhedron, halved if it's chiral and its ligand isn't. A linear complex has the whole molecule's, if that is larger. Other forms, conformers and orbital degeneracy aren't counted. Solutes are at 1 mol/L, and water is the pure liquid.", "energies": "Final energies are single points by PySCF, in the def2-TZVPD basis with density fitting, in SMD's continuum of water at 25 °C, with SMD18's radii for Br and I and at least 2 Å for each metal. Elements past Kr have def2's scalar-relativistic core potentials, and there is no other relativity, no spin–orbit coupling and no counterpoise correction. The second continuum is C-PCM, with 1.2 times the van der Waals radii (1.32 Å for H, and at least 2.4 Å for metals) and no surface tensions. The values in a vacuum are on the same structures. There most ions with two or more negative charges don't bind their last electrons, which only the basis holds in. CCSD(T) is a composite estimate of its basis limit in a vacuum, with ωB97M-V's solvation energy added: Hartree–Fock in quadruple zeta, MP2's correlation extrapolated from triple and quadruple zeta (both by PySCF), and Psi4's DLPNO-CCSD(T) less its local MP2 in triple zeta, with its normal cut-offs, but for a tight one on pairs and looser ones on triples. The bases are jun-cc-pV(n+d)Z for H, B to F and Al to Cl, cc-pwCVnZ for the d block, and aug-cc-pwCVnZ less its highest diffuse shell for the heavier p block, with core potentials from Cu on. The d block's outer cores and the heavier p block's d shells are correlated, and other cores are frozen. On 14 small reactions of ours, the local approximation was 0.014 eV (0.6% of their mean size) from canonical CCSD(T) on average, and at most 0.04 eV (3%), and bound every complex a little too weakly.", "water": "With outer waters, a water molecule's chemical potential is the step from (H₂O)₁₂ to (H₂O)₁₃, by the means of about 16 searches of each. Without them, it's that of one molecule in the continuum, at 55.34 mol/L.", "properties": "Charges, spins and Wiberg's bond orders are of ωB97M-V's orbitals in SMD, in intrinsic atomic orbitals that are built on the free atoms' Hartree–Fock orbitals. The frontier levels are that calculation's too, where the lowest empty one is often a diffuse state, and the dipole is about the centre of mass.", "tests": "Of 464 species that were searched again with twice the starts, 13 came out over 14 kJ/mol lower with outer waters, which is 2.5 powers of ten in a constant, and 13 as much higher. The largest fall was 25 kJ/mol. Of 925 searches of outer waters on ions that had several, 1 ended over 25 kJ/mol above their middle one, or the lower of two. Such a stray is left out, but wouldn't be noticed in a complex with a ligand, which nearly always has only one. In 189 reactions with no outer waters, ωB97M-V/def2-QZVPPD was 2.9 kJ/mol from the main method on average (4.2% of their free energies' mean size). In 189 reactions with no outer waters, ωB97M-V by Psi4 was 0.9 kJ/mol from the main method on average (1.3% of their free energies' mean size).", "runs": "The runs below include those on rival forms, whose warnings needn't apply to the forms that are used."}, "results": [{"model": "with 12 outer waters", "equation": "[GeF₄(H₂O)₂] + F⁻ ⇌ [GeF₅(H₂O)]⁻ + H₂O", "known_error": "Against 553 binding constants that were measured, or follow from measured constants, ωB97M-V's values with 12 outer waters were 2.5 powers of ten off on average (50% of their mean size), with a mean error of +1.8. The other methods' average misses were: PBE0-D3(BJ) 3.3, r²SCAN-D4 2.9, CCSD(T) 2.5 (on 131). Between like-charged cases that differ only in the ion or the ligand, the 2741 changes were off by 67% of their measured mean size, and 92% of the 1754 of a power of ten or more had the right sign. Within one oxidation state, the 2708 changes were off by 67% of their measured mean size, and 92% of the 1736 of a power of ten or more had the right sign. The check of ωB97M-V, whose marks were 2 powers of ten, 50% and 85%, was missed. For the 270 with a ligand that we class, like this one, as binding by one donor, the mean error was +0.3, with a standard deviation of 1.9. For the 16 with this case's charges, the mean error was −0.1, with a standard deviation of 2.0. For the 44 with this ligand, the mean error was +0.1, with a standard deviation of 1.5. Too few have this ion to give an error for those.", "scatter": "Independent searches of one solute's outer waters scatter by about 6 kJ/mol, which here is a standard deviation of about 1.5 in the value.", "log₁₀ K of binding": {"ωB97M-V": 1.0, "PBE0-D3(BJ)": 1.8, "r²SCAN-D4": 0.3, "CCSD(T)": 2.0}, "agreement": "The 4 methods agree in sign, and span 1.7, or 170% of ωB97M-V's value. They share the structures and the model of the water, whose errors aren't in that spread."}, {"model": "with no outer waters", "equation": "[GeF₄(H₂O)₂] + F⁻ ⇌ [GeF₅(H₂O)]⁻ + H₂O", "known_error": "Against 553 binding constants that were measured, or follow from measured constants, ωB97M-V's values with no outer waters were 9.3 powers of ten off on average (185% of their mean size), with a mean error of +9.3. The other methods' average misses were: PBE0-D3(BJ) 10.0, r²SCAN-D4 10.1, LC-ωPBE-D3(BJ) 10.4, CCSD(T) 9.1 (on 188). Between like-charged cases that differ only in the ion or the ligand, the 2741 changes were off by 121% of their measured mean size, and 93% of the 1754 of a power of ten or more had the right sign. Within one oxidation state, the 2708 changes were off by 120% of their measured mean size, and 93% of the 1736 of a power of ten or more had the right sign. The check of ωB97M-V, whose marks were 2 powers of ten, 50% and 85%, was missed. For the 270 with a ligand that we class, like this one, as binding by one donor, the mean error was +6.9, with a standard deviation of 5.1. For the 16 with this case's charges, the mean error was +8.7, with a standard deviation of 4.2. For the 44 with this ligand, the mean error was +14.4, with a standard deviation of 3.7. Too few have this ion to give an error for those.", "log₁₀ K of binding": {"ωB97M-V": 21.1, "PBE0-D3(BJ)": 21.0, "r²SCAN-D4": 21.9, "LC-ωPBE-D3(BJ)": 20.4, "CCSD(T)": 22.1}, "agreement": "The 5 methods agree in sign, and span 1.7, or 8% of ωB97M-V's value. They share the structures and the model of the water, whose errors aren't in that spread.", "in_another_continuum": {"ωB97M-V in C-PCM": 22.5}}], "free_energy's_parts_kJ_per_mol": {"ωB97M-V energy in a vacuum": -321.4, "ωB97M-V SMD solvation": 201.3, "B3LYP-D4 nuclear motion, with spin and symmetry": -0.3, "total with no outer waters": -120.4, "ωB97M-V change to the model with outer waters": 114.6, "total with 12 outer waters": -5.8}, "species": [{"species": "[GeF₄(H₂O)₂]", "spin": "singlet", "coordination_number": 6, "shape": "octahedral", "opposite_each_other": ["F and F", "F and H₂O", "F and H₂O"], "bonds_to_the_centre": [{"donor": "F", "B3LYP-D4_lengths_Å": [1.784, 1.784, 1.789, 1.789], "ωB97M-V_bond_orders": [0.58, 0.58, 0.56, 0.56]}, {"donor": "H₂O", "B3LYP-D4_lengths_Å": [2.028, 2.029], "ωB97M-V_bond_orders": [0.38, 0.38]}], "ωB97M-V_charges_e": {"Ge": 1.9, "F, on average": -0.6, "H₂O, on average": 0.26}, "most_positive_proton": {"on": "O", "ωB97M-V_charge_e": 0.457, "B3LYP-D4_bond_length_Å": 0.975}, "ωB97M-V_levels_eV": {"highest filled": -12.89, "lowest empty": 0.447}, "ωB97M-V_dipole_D": 14.25, "ωB97M-V_SMD_solvation_energy_kJ_per_mol": -172.5, "CCSD_T1_diagnostic": 0.0127, "B3LYP-D4_zero_point_energy_kJ_per_mol": 155.9, "symmetry_number": 2, "searched": {"relaxations by the learned potential": 352, "constitutions ranked by DFT": 10, "forms that DFT began to relax": 6}, "its_clusters_with_outer_waters": [{"hydrogen_bonds_given_to_the_outer_waters": 4, "hydrogen_bonds_taken_from_them": 3, "ωB97M-V_charge_on_them_e": 0.37, "B3LYP-D4_bonds_to_the_centre_Å": {"F": [1.795, 1.798, 1.823, 1.837], "H₂O": [1.932, 1.942]}, "ωB97M-V_chemical_potential_less_that_with_no_outer_waters_kJ_per_mol": -49.0}]}, {"species": "F⁻", "spin": "singlet", "ωB97M-V_most_negative_donor's_charge_e": -1.0, "ωB97M-V_levels_eV": {"highest filled": -10.196, "lowest empty": 3.901}, "ωB97M-V_dipole_D": 0.0, "ωB97M-V_SMD_solvation_energy_kJ_per_mol": -358.7, "CCSD_T1_diagnostic": 0.0207, "B3LYP-D4_zero_point_energy_kJ_per_mol": 0.0, "symmetry_number": 1, "its_clusters_with_outer_waters": [{"hydrogen_bonds_given_to_the_outer_waters": 0, "hydrogen_bonds_taken_from_them": 5, "ωB97M-V_charge_on_them_e": -0.36, "ωB97M-V_chemical_potential_less_that_with_no_outer_waters_kJ_per_mol": -73.5}, {"hydrogen_bonds_given_to_the_outer_waters": 0, "hydrogen_bonds_taken_from_them": 4, "ωB97M-V_charge_on_them_e": -0.35, "ωB97M-V_chemical_potential_less_that_with_no_outer_waters_kJ_per_mol": -68.4}, {"hydrogen_bonds_given_to_the_outer_waters": 0, "hydrogen_bonds_taken_from_them": 4, "ωB97M-V_charge_on_them_e": -0.33, "ωB97M-V_chemical_potential_less_that_with_no_outer_waters_kJ_per_mol": -70.5}]}, {"species": "[GeF₅(H₂O)]⁻", "spin": "singlet", "coordination_number": 6, "shape": "octahedral", "opposite_each_other": ["F and F", "F and F", "F and H₂O"], "bonds_to_the_centre": [{"donor": "F", "B3LYP-D4_lengths_Å": [1.8, 1.809, 1.811, 1.811, 1.814], "ωB97M-V_bond_orders": [0.55, 0.54, 0.54, 0.54, 0.53]}, {"donor": "H₂O", "B3LYP-D4_lengths_Å": [2.073], "ωB97M-V_bond_orders": [0.34]}], "ωB97M-V_charges_e": {"Ge": 1.9, "F, on average": -0.63, "H₂O": 0.23}, "most_positive_proton": {"on": "O", "ωB97M-V_charge_e": 0.449, "B3LYP-D4_bond_length_Å": 0.974}, "ωB97M-V_levels_eV": {"highest filled": -12.244, "lowest empty": 0.716}, "ωB97M-V_dipole_D": 8.26, "ωB97M-V_SMD_solvation_energy_kJ_per_mol": -299.1, "CCSD_T1_diagnostic": 0.013, "B3LYP-D4_zero_point_energy_kJ_per_mol": 94.9, "symmetry_number": 4, "searched": {"relaxations by the learned potential": 352, "constitutions ranked by DFT": 6, "forms that DFT began to relax": 9}, "other_forms": [{"form": "[GeF₅]⁻", "spin": "singlet", "shape": "trigonal bipyramidal", "donors": {"F": 5}, "free_energy_above_it_with_no_outer_waters_kJ_per_mol": {"ωB97M-V": 17.4, "PBE0-D3(BJ)": 11.3, "r²SCAN-D4": 20.2, "LC-ωPBE-D3(BJ)": 12.2}}], "B3LYP-D4_harmonic_wavenumbers_cm⁻¹": "95 168 173 188 252 269 272 298 304 319 332 476 548 570 594 597 600 729 1575 3715 3787", "B3LYP-D4_atoms_Å": "Ge 0.000 0.000 0.000; F 0.747 0.770 1.463; F -0.672 -0.630 -1.559; F -0.697 -1.356 0.957; F 1.566 -0.838 -0.351; F -1.439 1.082 0.177; O 0.797 1.550 -1.123; H 0.584 2.441 -0.794; H 1.767 1.512 -1.200", "its_clusters_with_outer_waters": [{"hydrogen_bonds_given_to_the_outer_waters": 2, "hydrogen_bonds_taken_from_them": 5, "ωB97M-V_charge_on_them_e": 0.03, "B3LYP-D4_bonds_to_the_centre_Å": {"F": [1.805, 1.824, 1.826, 1.827, 1.83], "H₂O": [1.939]}, "ωB97M-V_chemical_potential_less_that_with_no_outer_waters_kJ_per_mol": -14.2}], "the_first_cluster's_B3LYP-D4_atoms_Å": "Ge 0.000 0.000 0.000; F 0.096 1.522 1.001; F -0.071 -1.465 -1.088; F -0.452 -0.990 1.441; F 1.778 -0.306 0.304; F -1.756 0.366 -0.345; O 0.440 1.029 -1.584; H 0.565 2.043 -1.570; H 1.173 0.693 -2.197; O 0.971 2.606 -4.509; H 0.972 3.115 -3.662; H 1.136 3.249 -5.214; O 0.896 -1.951 -3.653; H 0.126 -1.739 -4.234; H 0.546 -1.857 -2.745; O -1.349 1.258 -3.850; H -0.986 1.013 -2.976; H -0.603 1.762 -4.252; O -3.214 3.148 -3.096; H -2.915 4.002 -3.443; H -2.552 2.492 -3.427; O -1.300 -1.172 -5.154; H -1.368 -0.274 -4.745; H -1.093 -1.009 -6.087; O 0.904 3.532 -1.926; H 1.794 3.668 -1.517; H 0.285 4.113 -1.410; O -0.700 4.893 -0.214; H -1.410 4.206 -0.176; H -0.054 4.644 0.484; O 3.287 3.587 -0.608; H 3.557 2.643 -0.771; H 4.054 4.134 -0.835; O 3.794 0.963 -1.075; H 3.421 0.788 -1.964; H 3.153 0.518 -0.484; O 2.240 0.383 -3.362; H 1.920 1.065 -3.990; H 1.833 -0.482 -3.630; O 1.374 3.903 1.455; H 2.109 3.872 0.805; H 0.970 3.015 1.381; O -2.690 2.986 -0.373; H -2.331 2.079 -0.291; H -2.916 3.069 -1.330"}], "run_times": ["a search by a learned potential (OrbMol-v2, with a cheap continuum), with single points by B3LYP-D4 in C-PCM water in PySCF, 3 runs (3 to 11 atoms): 18 to 96 s each on 8 vCPUs (AMD EPYC).", "relaxation of the likeliest forms by B3LYP-D4 in C-PCM water, in PySCF (11 atoms): 184 s on 8 vCPUs (AMD EPYC).", "a search by a learned potential (OrbMol-v2, with a cheap continuum), with single points and forces by B3LYP-D4 in C-PCM water in PySCF, 2 runs (9 to 11 atoms): 57 to 107 s each on 8 vCPUs (AMD EPYC, Intel Xeon).", "relaxation of the likeliest forms by B3LYP-D4 in C-PCM water, in PySCF, 2 runs (3 to 9 atoms): 17 to 366 s each on 4 vCPUs (AMD EPYC).", "vibrations by B3LYP-D4 in C-PCM water, in PySCF, 4 runs (3 to 11 atoms): 5 to 246 s each on 4 vCPUs (AMD EPYC, Intel Xeon).", "def2-TZVPD single points in PySCF, in four functionals in SMD water, and in ωB97M-V also in C-PCM and a vacuum, 8 runs (1 to 11 atoms): 8 to 256 s each on 4 vCPUs (AMD EPYC, Intel Xeon).", "a search of outer waters by a learned potential (OrbMol-v2, with a cheap continuum), 5 runs (37 to 47 atoms): 409 to 1,084 s each on 32 vCPUs (AMD EPYC).", "relaxation with outer waters by B3LYP-D4 in C-PCM water, in PySCF, 5 runs (37 to 47 atoms): 219 to 625 s each on 16 vCPUs (AMD EPYC, Intel Xeon).", "vibrations with outer waters by B3LYP-D4 in C-PCM water, in PySCF, 7 runs (37 to 47 atoms): 590 to 1,425 s each on 32 vCPUs (AMD EPYC, Intel Xeon).", "def2-TZVPD single points in PySCF, in three functionals in SMD water, 2 runs (45 to 47 atoms): 745 to 822 s each on 16 vCPUs (Intel Xeon).", "single point by B3LYP-D4 in C-PCM water, in PySCF (1 atoms): 10 s on 4 vCPUs (AMD EPYC).", "def2-TZVPD single points in PySCF, in three functionals in SMD water, 3 runs (37 atoms): 510 to 528 s each on 8 vCPUs (AMD EPYC)."]}